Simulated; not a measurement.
{"formula": "W2SeS3", "space_group": "P-6m2", "property": "vacancy", "of": {"defect": "W vacancy", "site": ["W", "1b", 0, 0, 0.5], "charge": 0}, "method": {"name": "r²SCAN+rVV10 supercell, relaxed in a fixed cell", "program": "dft", "known_error": "In 25 pure metals the vacancy's energy was 0.3 eV from the measured one on average and up to 1.1 eV off, and five vacancies other than O's in compounds with a gap were 0.2 to 1.1 eV too low; no alloy or metallic compound was checked, and of magnetic compounds only two oxides, whose O vacancies were 0.3 and 0.9 eV too high."}, "notes": ["It is in a supercell of 108 atoms that repeats every 9.6 Å.", "In the compound the chemical potential of W is at most its element's, and wherever it is lower, the vacancy costs less by as much.", "Only the neutral defect was calculated, though in a crystal with a gap a charged one may cost less.", "An element's sites are numbered in the order in which the structure lists them.", "The values leave out spin–orbit coupling.", "The remaining notes are on the crystal's structure and ground state.", "With spin–orbit coupling a gap in r²SCAN+rVV10 is usually too narrow, so it needn't be nearer the real one than the gap without."], "caution": "The crystal's structure or ground state is in some doubt; see the notes after the results.", "structure": {"cell": {"a": 3.2, "c": 25.322}, "sites": [["W", "1a", 0, 0, 0], ["W", "1b", 0, 0, 0.5], ["W", "2h", "1/3", "2/3", 0.2457], ["Se", "2h", "1/3", "2/3", 0.4328], ["S", "2g", 0, 0, 0.1844], ["S", "2g", 0, 0, 0.307], ["S", "2h", "1/3", "2/3", 0.0613]], "relaxed_in": "r²SCAN+rVV10", "starting_structure": "a calculated one from the Alexandria database"}, "values": {"formation_energy_with_its_atom_put_in_its_element_eV": 5.53, "the_same_with_no_atom_moved_eV": 5.7, "element_as": "bcc W (space group Im-3m)", "change_of_net_moment_muB": 2.2}, "ground_state": {"method": "r²SCAN+rVV10", "program": "dft", "energy_above_hull_meV_per_atom": 10, "magnetic_order": "none"}, "notes_on_the_results": {"notes": ["Of the sites that DFT relaxed, the cheapest is W2.", "Relaxing moves the nearest atoms: 6 Se by 0.07 Å inwards on average.", "The crystal's gap in r²SCAN+rVV10 is 1.07 eV, and the vacancy leaves 6.0 empty states in it, about 0.6 eV above the valence band (from −0.1 to 0.9 eV in this cell). Its filled levels lie up to about 0.2 eV above the valence band.", "A learned potential (PET-OMat) gave DFT its first guess, and found no other low minimum by pushing the atoms around this vacancy. Five further starting structures for DFT, on one of the sites, had a new bond or two between the vacancy's anions. One of those gave the lowest form, though those anions moved apart again. Such a starting structure might lower another site too. Also relaxed: W2 from its first guess, 0.07 eV higher (its largest move is Se's 0.10 Å and its highest filled level lies about 0.3 eV above the valence band). Further sites were relaxed only with that potential, which puts W3 and W1 higher, though it can misrank them.", "The remaining notes are on the crystal's structure and ground state.", "The crystal's relaxation began in space group P3m1 with 12 atoms in the primitive cell, and ended within 0.03 Å of the higher symmetry of space group P-6m2.", "At its size, the gap in r²SCAN+rVV10 is typically 20 to 40% too narrow, by our tests, and can be under half the real one."]}, "run_times": {"this_property": ["The learned potential PET-OMat, relaxations of a supercell with a vacancy (107 atoms, 3 defect positions): 50 s on 16 vCPUs (AMD EPYC).", "r²SCAN+rVV10 relaxation in a fixed cell, 11 runs (4 k-points): from 44 s (108 atoms, 4 steps) to 5.2 min (107 atoms, spin-polarised, 10 steps) on 16 vCPUs (AMD EPYC), summing to 21 min.", "r²SCAN+rVV10 single point, 21 runs (107 atoms, spin-polarised): from 41 s (4 k-points) to 5.2 min (18 k-points) on 16 vCPUs, summing to 40 min.", "r²SCAN+rVV10 single point (12 atoms, 162 k-points): 12 s on 4 vCPUs (AMD EPYC).", "Together these used 16 vCPU-hours.", "Its runs, timed or not, include those on the perfect crystal, but not any shared ones behind its element's energy."]}}